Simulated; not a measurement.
{"formula": "Cr2SeSBr2", "space_group": "Pmm2", "property": "effective masses", "method": {"name": "r²SCAN+rVV10 without spin–orbit coupling or phonons, as the bare bands' conductivity masses, averaged over each edge's carriers at 300 K", "program": "The DFT code and BoltzTraP2 26.3.1", "known_error": "We have no test on magnets, whose masses depend strongly on the functional."}, "notes": ["The layers lie in the ab plane.", "A carrier's mass is the harmonic mean over directions.", "The distance to the next band is the least at one k-point, among the states within 0.1 eV of the edge.", "A density-of-states mass is that of one band with both spins which would hold as many carriers.", "The moments are held in their order, which a real crystal may have lost at 300 K. Another order, even of nearly the same energy, can halve or double a heavy mass.", "Coordinates of k are in the reciprocal axes of the conventional cell.", "The remaining notes are on the crystal's structure and ground state.", "Without a U, the gap in r²SCAN+rVV10 of a compound with moments on an open d shell can be several times too narrow.", "r²SCAN+rVV10 can choose the wrong magnetic order, or give one to a crystal that really has none."], "caution": "Some of these results are doubtful; see the notes after them.", "values": {"electron_mass_mₑ": 0.59, "electron_masses_by_direction_mₑ": {"along b": 0.2, "along a": 7.9, "along c": 24}, "electron_mass_within_layers_mₑ": 0.4, "electron_density_of_states_mass_mₑ": 2.7, "effective_density_of_conduction_states_at_300_K_per_cm3": 1.1e+20, "conduction_bottom_at": "zone-boundary point k = (0, 0, 0.5)", "distance_to_the_next_conduction_band_of_its_spin_eV": 0.0, "distance_to_the_conduction_bottom_of_the_other_spin_eV": 1.19, "hole_mass_mₑ": 0.65, "hole_masses_by_direction_mₑ": {"along b": 0.24, "along a": 2.8, "along c": 8.4}, "hole_mass_within_layers_mₑ": 0.44, "hole_density_of_states_mass_mₑ": 1.3, "effective_density_of_valence_states_at_300_K_per_cm3": 3.6e+19, "valence_top_at": "zone-boundary point k = (0, 0, 0.5)", "distance_to_the_next_valence_band_of_its_spin_eV": 0.18, "distance_to_the_valence_top_of_the_other_spin_eV": 0.17}, "structure": {"cell": {"a": 3.568, "b": 4.902, "c": 7.861}, "sites": [["Cr", "1a", 0, 0, 0], ["Cr", "1d", 0.5, 0.5, 0.2628], ["Se", "1b", 0, 0.5, 0.0426], ["S", "1c", 0.5, 0, 0.2061], ["Br", "1b", 0, 0.5, 0.4866], ["Br", "1c", 0.5, 0, 0.7748]], "relaxed_in": "r²SCAN+rVV10", "starting_structure": "a calculated one, made by putting other elements into a structure from the Materials Project or the Crystallography Open Database and relaxing it with the learned potential PET-OMat"}, "ground_state": {"method": "r²SCAN+rVV10", "program": "dft", "energy_above_hull_meV_per_atom": 18, "magnetic_order": "ferromagnetic", "kind_of_order_is_decided_in_this_method": false}, "notes_on_the_results": {"notes": ["HSE06 puts the conduction bottom at Γ, so the electrons' masses may differ from these.", "HSE06 puts the valence top at Γ, so the holes' masses may differ from these.", "The gap of these bands, 0.74 eV, is well under HSE06's, 1.36, but HSE06 can overstate the gaps of such compounds, so either may be the nearer.", "The remaining notes are on the crystal's structure and ground state.", "The magnetic order is undecided, since the lowest states are too close to rank with confidence.", "The gap depends on the order: in r²SCAN+rVV10 and on the same k-points, another state, with opposed spins and no net moment, has a gap that is 0.15 eV wider."]}, "run_times": {"this_property": ["r²SCAN+rVV10 single point with band energies, 6 runs (6 atoms, 288 k-points, spin-polarised): from 16 s (bands at 80 k-points) to 48 s (bands at 320 k-points) on 16 vCPUs (Intel Xeon), summing to 2.6 min.", "r²SCAN+rVV10 single point with band energies (6 atoms, 288 k-points, bands at 1 k-point, spin-polarised): 32 s on 4 vCPUs (Intel Xeon).", "BoltzTraP2, band interpolation and Boltzmann transport (6 atoms, 7 bands, 764 irreducible k-points): 33 s on 4 vCPUs (Intel Xeon).", "Together these used 46 vCPU-minutes."]}}